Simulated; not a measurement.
{"title": "The residual resistivity of Ir (fcc) with N between the sites, 5.8 for each 100 of all its sites", "composition, at.%": {"Ir": 94.5, "N": 5.5}, "the perfect crystal": "Ir (fcc), Fm-3m (225)", "series": ["The residual resistivity of Ir (fcc) with N between the sites", "The residual resistivity of Ir (fcc) with defects, about 6 for each 100 of all the crystal's sites", "The residual resistivity of conductors with N between the sites, about 6 for each 100 of all the crystal's sites"], "method": "The Kubo–Greenwood formula, summed by our own script on the levels and velocities of plane-wave PAW DFT in VASP 6.6.1, in r²SCAN, PBEsol and LDA, all on structures that PBEsol relaxed at 520 eV on 2×2×2 k-points. Each method has one self-consistent run on each cell, on 8 other inequivalent k-points, at 400 eV, with a Gaussian smearing of 0.1 eV and the PBE PAW datasets N and Ir. The runs have no spin, and no moments were tried. A periodic cell conducts perfectly by itself, so each one's conductivity, as a mean over directions, was summed with an added scattering rate η of 0.1 to 0.5 eV (a Lorentzian's half width), and fitted to 1/(ρ + aη) + cη. The result is the cells' mean ρ, and the extrapolation is our own. The atoms are at rest, so it leaves out phonons, as well as grain boundaries, surfaces, spin–orbit coupling and localisation beyond the cell.", "structures found by": "Three supercells of different shapes each had 208 Ir sites. In each, 12 N atoms were put at random, but at least 2.45 Å apart, on images of one place. That place is the lowest that the learned potential PET-MAD found for a lone one, by relaxing it from 3 holes and points between neighbours. Each cell was shaken and relaxed on PET-MAD, and PBEsol then relaxed its atoms and its cell. The disorder is frozen in, and wasn't annealed. We didn't calculate whether the crystal would hold so much, or would hold it in this form, so a real film may instead have other defects, clusters or a second phase.", "our tests": "We compared about 680 of our results with about 3 defects for each 100 sites, in PBEsol, with the dilute limit by another method and program, which they needn't match exactly. In hosts with ample carriers, about 530 defects with no spin gave a median of 0.99 times that limit, with four fifths between 0.78 and 1.22 times, and all between 0.3 and 2.5. Another 70 weak scatterers, whose limit is under 5 µΩ·cm, gave 0.8 to 2.3 times, and 34 that were run with spin 0.2 to 1.9. In semimetals and other hosts with few carriers, 46 gave 0.1 to 3.3 times. That leaves out the cases that we call unresolved and ten whose guests lay in another place, and no larger amount was compared. The functionals share these errors, so their spread is no bound on them.", "lab check": "This method narrowly passed its lab check on crystals. r²SCAN (or PBEsol, for three with moments) was off by a factor of 1.32 on average, where our limit for passing is 1.35, against the measured residual resistivities of 21 crystals with 2 to 26% of vacancies or solutes. It gave 0.6 to 1.3 times the measured value, but 3.5 times for one nitride whose perfect crystal is unstable. It put in the right order all ten pairs that differ only in amount, and whose measured values differ by over 20%. None had interstitials or exchanged atoms, and none was of NiAl, TiN, Ru, Mo, Rh or Ir.", "results": {"r²SCAN": {"the residual resistivity, in µΩ·cm": 24.2, "the same from each cell alone, µΩ·cm": [25.2, 24.2, 23.4], "the same from η of 0.2 to 0.6 eV, µΩ·cm": 25.0, "the same for the perfect crystal, which should give zero, µΩ·cm": 0.1, "states at the Fermi level, per eV and atom": 0.88, "the perfect crystal's states there": 0.81}, "PBEsol": {"the residual resistivity, in µΩ·cm": 24.2, "the same from each cell alone, µΩ·cm": [25.0, 24.1, 23.4], "the same from η of 0.2 to 0.6 eV, µΩ·cm": 25.0, "the same for the perfect crystal, which should give zero, µΩ·cm": 0.1, "states at the Fermi level, per eV and atom": 0.92, "the perfect crystal's states there": 0.84}, "LDA": {"the residual resistivity, in µΩ·cm": 23.9, "the same from each cell alone, µΩ·cm": [24.7, 23.9, 23.3], "the same from η of 0.2 to 0.6 eV, µΩ·cm": 24.7, "the same for the perfect crystal, which should give zero, µΩ·cm": 0.1, "states at the Fermi level, per eV and atom": 0.92, "the perfect crystal's states there": 0.84}}, "the methods' range, as % of their mean": 1, "the resistivity over the number of defects for each 100 of all the sites, µΩ·cm": {"r²SCAN": 4.2, "PBEsol": 4.2, "LDA": 4.1}, "each element's rough share of the states at the Fermi level within the atoms' spheres, in r²SCAN, %": {"Ir": 99, "N": 1}, "the relaxed cells, in PBEsol": {"density, g/cm³": 21.8, "the perfect crystal's density, g/cm³": 22.6, "swelling over the perfect crystal with as many sites, % by volume (unsure by 0.5 points or more)": 4.1, "a guest's mean number of host atoms within 1.25 times its distance from the second nearest": {"Ir": 4.0}, "the largest principal strain of any cell against the perfect crystal, at equal volumes, % (unsure by up to 2 points)": 0.2, "rms move of the atoms from their sites, Å": 0.13, "shortest and typical distance from an atom of the first element to the nearest of the second, Å": {"N–N": [2.63, 4.38], "N–Ir": [1.88, 1.92], "Ir–Ir": [2.47, 2.6]}}, "the first cell": {"vectors, Å": [[3.905, -9.693, 9.705], [3.886, -7.785, -11.669], [13.613, 5.814, 0.02]], "atoms, Å": [["N", 10.56, -4.86, 0.98], ["N", 10.74, 1.0, 0.97], ["N", 10.66, -8.81, -6.77], ["N", 18.48, -6.81, -4.86], ["N", 10.71, -12.61, 0.98], ["N", 10.69, -2.94, -0.96], ["N", 8.75, -10.72, -6.7], ["N", 4.88, -8.72, 0.95], ["N", 10.68, -6.79, 2.9], ["N", 4.9, -2.89, -1.0], ["N", 16.53, -12.63, -0.97], ["N", 16.53, -2.92, 4.89], ["Ir", 17.54, -3.86, -9.71], ["Ir", 17.54, -5.83, -7.71], ["Ir", 17.33, -7.88, -5.97], ["Ir", 15.57, -11.65, -3.91], ["Ir", 17.47, -9.69, -3.88], ["Ir", 19.6, -7.9, -3.74], ["Ir", 15.41, -13.7, -2.11], ["Ir", 17.65, -11.53, -2.07], ["Ir", 19.5, -9.73, -1.9], ["Ir", 11.66, -5.79, -9.73], ["Ir", 13.76, -4.03, -9.56], ["Ir", 15.57, -1.99, -9.69], ["Ir", 5.72, -1.97, 3.56], ["Ir", 11.77, -7.62, -7.82], ["Ir", 13.65, -5.82, -7.7], ["Ir", 15.61, -3.88, -7.69], ["Ir", 9.88, -11.81, -5.62], ["Ir", 11.82, -9.86, -5.65], ["Ir", 13.62, -7.76, -5.78], ["Ir", 15.55, -5.83, -5.8], ["Ir", 17.53, -3.88, -5.81], ["Ir", 9.73, -13.67, -3.84], ["Ir", 11.73, -11.69, -3.79], ["Ir", 13.67, -9.72, -3.82], ["Ir", 15.56, -7.78, -3.87], ["Ir", 17.38, -5.69, -3.76], ["Ir", 9.75, -15.59, -1.97], ["Ir", 11.68, -13.61, -1.93], ["Ir", 13.67, -11.66, -1.95], ["Ir", 15.58, -9.72, -1.92], ["Ir", 17.51, -7.79, -1.92], ["Ir", 15.44, -11.52, 0.15], ["Ir", 17.54, -9.73, 0.02], ["Ir", 19.46, -7.78, 0.01], ["Ir", 5.84, -7.76, -9.73], ["Ir", 7.79, -5.84, -9.71], ["Ir", 9.72, -3.89, -9.71], ["Ir", 5.83, -9.69, -7.82], ["Ir", 7.77, -7.76, -7.79], ["Ir", 9.76, -5.83, -7.76], ["Ir", 11.69, -3.89, -7.76], ["Ir", 13.64, -1.96, -7.75], ["Ir", 15.56, -0.03, -7.77], ["Ir", 6.0, -11.52, -5.97], ["Ir", 7.65, -9.54, -5.68], ["Ir", 9.58, -7.66, -5.69], ["Ir", 11.69, -5.82, -5.82], ["Ir", 13.63, -3.87, -5.82], ["Ir", 15.58, -1.94, -5.83], ["Ir", 7.8, -11.67, -3.87], ["Ir", 9.74, -9.72, -3.88], ["Ir", 11.68, -7.77, -3.89], ["Ir", 13.62, -5.83, -3.87], ["Ir", 15.54, -3.86, -3.91], ["Ir", 7.8, -13.6, -1.93], ["Ir", 9.75, -11.68, -1.95], ["Ir", 11.68, -9.68, -1.97], ["Ir", 13.63, -7.77, -1.94], ["Ir", 15.57, -5.85, -1.93], ["Ir", 17.49, -3.88, -1.9], ["Ir", 7.77, -15.57, -0.01], ["Ir", 9.63, -13.76, -0.12], ["Ir", 11.82, -11.52, -0.14], ["Ir", 13.62, -9.65, 0.01], ["Ir", 15.61, -7.81, -0.01], ["Ir", 17.51, -5.86, 0.0], ["Ir", 13.61, -11.65, 1.99], ["Ir", 15.6, -9.7, 1.99], ["Ir", 17.51, -7.79, 1.94], ["Ir", 3.91, -7.76, -7.79], ["Ir", 5.82, -5.83, -7.77], ["Ir", 7.92, -4.02, -7.62], ["Ir", 5.78, -7.75, -5.86], ["Ir", 7.73, -5.85, -5.81], ["Ir", 9.78, -3.88, -5.79], ["Ir", 11.68, -1.97, -5.82], ["Ir", 13.62, -0.02, -5.83], ["Ir", 5.81, -9.7, -3.85], ["Ir", 7.75, -7.76, -3.82], ["Ir", 9.75, -5.83, -3.89], ["Ir", 11.69, -3.91, -3.88], ["Ir", 13.64, -1.94, -3.95], ["Ir", 15.57, 0.0, -3.91], ["Ir", 5.83, -11.69, -1.98], ["Ir", 7.81, -9.76, -1.97], ["Ir", 9.75, -7.83, -1.99], ["Ir", 11.67, -5.83, -1.94], ["Ir", 13.68, -3.9, -2.0], ["Ir", 15.54, -1.95, -2.0], ["Ir", 7.81, -11.71, -0.01], ["Ir", 9.73, -9.75, -0.04], ["Ir", 11.66, -7.75, 0.0], ["Ir", 13.73, -5.93, -0.07], ["Ir", 15.58, -3.92, 0.0], ["Ir", 7.77, -13.61, 1.92], ["Ir", 9.58, -11.5, 2.07], ["Ir", 11.67, -9.72, 1.95], ["Ir", 13.67, -7.84, 1.95], ["Ir", 15.55, -5.89, 1.91], ["Ir", 17.39, -4.04, 2.07], ["Ir", 13.65, -9.75, 3.89], ["Ir", 15.58, -7.77, 3.9], ["Ir", 17.51, -5.88, 3.91], ["Ir", 3.87, -5.82, -5.87], ["Ir", 5.8, -3.88, -5.84], ["Ir", 7.76, -1.96, -5.82], ["Ir", 3.87, -7.77, -3.92], ["Ir", 5.8, -5.87, -3.95], ["Ir", 7.77, -3.88, -3.98], ["Ir", 9.73, -1.97, -3.89], ["Ir", 11.67, 0.01, -3.91], ["Ir", 13.61, 1.91, -3.89], ["Ir", 5.77, -7.79, -1.97], ["Ir", 7.71, -5.91, -1.98], ["Ir", 9.56, -4.03, -2.07], ["Ir", 11.82, -1.86, -2.11], ["Ir", 13.67, 0.0, -1.98], ["Ir", 5.95, -9.88, -0.15], ["Ir", 7.7, -7.83, -0.07], ["Ir", 9.54, -5.99, -0.16], ["Ir", 12.01, -3.96, 0.03], ["Ir", 13.7, -1.95, 0.0], ["Ir", 15.5, 0.02, 0.0], ["Ir", 5.83, -11.68, 1.93], ["Ir", 7.7, -9.71, 1.91], ["Ir", 9.58, -7.91, 1.78], ["Ir", 12.02, -5.8, 1.9], ["Ir", 13.71, -3.82, 1.96], ["Ir", 15.6, -1.95, 1.95], ["Ir", 7.74, -11.64, 3.89], ["Ir", 9.73, -9.68, 3.92], ["Ir", 11.8, -7.91, 4.02], ["Ir", 13.63, -5.89, 3.96], ["Ir", 15.44, -4.06, 3.81], ["Ir", 13.66, -7.79, 5.86], ["Ir", 15.57, -5.85, 5.86], ["Ir", 17.66, -4.03, 5.97], ["Ir", 19.45, -7.78, 3.88], ["Ir", 3.88, -3.89, -3.92], ["Ir", 5.83, -1.95, -3.9], ["Ir", 7.78, -0.06, -3.85], ["Ir", 3.88, -5.8, -2.01], ["Ir", 5.97, -4.03, -2.12], ["Ir", 7.78, -1.96, -1.94], ["Ir", 9.73, -0.01, -1.95], ["Ir", 11.68, 1.93, -1.93], ["Ir", 13.59, 3.83, -1.9], ["Ir", 3.74, -7.63, -0.16], ["Ir", 5.82, -5.84, -0.05], ["Ir", 7.76, -3.87, 0.0], ["Ir", 9.59, -1.81, 0.13], ["Ir", 11.83, -0.14, -0.14], ["Ir", 13.61, 1.93, 0.0], ["Ir", 5.99, -7.59, 2.05], ["Ir", 7.79, -5.76, 1.93], ["Ir", 9.56, -3.7, 2.13], ["Ir", 11.68, -1.97, 1.94], ["Ir", 13.63, -0.02, 1.96], ["Ir", 5.85, -9.7, 3.87], ["Ir", 7.82, -7.75, 3.9], ["Ir", 9.59, -5.67, 4.03], ["Ir", 11.67, -3.9, 3.89], ["Ir", 13.6, -1.96, 3.86], ["Ir", 15.55, -0.01, 3.88], ["Ir", 5.83, -11.71, 5.77], ["Ir", 7.8, -9.66, 5.79], ["Ir", 9.74, -7.76, 5.83], ["Ir", 11.68, -5.83, 5.83], ["Ir", 13.62, -3.88, 5.83], ["Ir", 15.42, -1.8, 5.96], ["Ir", 11.66, -7.78, 7.71], ["Ir", 13.63, -5.79, 7.74], ["Ir", 15.6, -3.88, 7.75], ["Ir", 1.94, -3.89, -1.98], ["Ir", 3.76, -1.81, -2.1], ["Ir", 5.83, 0.01, -1.96], ["Ir", 3.75, -3.98, 0.08], ["Ir", 5.97, -1.78, 0.13], ["Ir", 7.77, 0.09, -0.02], ["Ir", 9.61, 2.09, -0.14], ["Ir", 11.69, 3.89, 0.02], ["Ir", 3.89, -5.84, 1.88], ["Ir", 5.82, -3.93, 1.85], ["Ir", 7.75, -1.89, 2.0], ["Ir", 9.62, -0.09, 2.08], ["Ir", 11.87, 2.06, 2.11], ["Ir", 4.04, -7.62, 3.77], ["Ir", 5.88, -5.75, 3.92], ["Ir", 7.7, -3.8, 3.95], ["Ir", 9.77, -1.91, 3.99], ["Ir", 11.64, 0.01, 3.88], ["Ir", 5.85, -7.76, 5.83], ["Ir", 7.78, -5.87, 5.87], ["Ir", 9.76, -3.9, 5.89], ["Ir", 11.65, -1.96, 5.86], ["Ir", 5.85, -9.68, 7.8], ["Ir", 7.79, -7.78, 7.78], ["Ir", 9.7, -5.83, 7.75], ["Ir", 1.9, -1.94, -0.03], ["Ir", 3.88, -0.01, -0.01], ["Ir", 5.78, 1.94, -0.01], ["Ir", 1.87, -3.87, 1.92], ["Ir", 3.81, -1.91, 1.84], ["Ir", 5.83, 0.11, 1.95], ["Ir", 3.8, -3.99, 3.72], ["Ir", 3.92, -5.82, 5.83], ["Ir", 3.94, -7.79, 7.77], ["Ir", 0.0, 0.0, 0.0]]}, "run_times": ["relaxations with the learned potential PET-MAD, and not DFT, 5 runs (59 to 220 atoms): 23 to 55 s each on 4 vCPUs (AMD EPYC).", "PBEsol relaxation, in VASP, 4 runs (208 to 220 atoms): 2,159 to 7,284 s each on 32 vCPUs (AMD EPYC, Intel Xeon).", "r²SCAN single point with optical matrix elements, in VASP, 6 runs (208 to 220 atoms): 3,847 to 6,994 s each on 32 vCPUs (AMD EPYC).", "PBEsol single point with optical matrix elements, in VASP, 6 runs (208 to 220 atoms): 3,660 to 6,033 s each on 32 vCPUs (AMD EPYC, Intel Xeon).", "LDA single point with optical matrix elements, in VASP, 6 runs (208 to 220 atoms): 3,058 to 14,650 s each on 32 vCPUs (AMD EPYC, Intel Xeon)."]}